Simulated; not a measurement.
{"formula": "C4H14CoN2O6P2", "space_group": "C2/c", "property": "Bader charges", "method": {"name": "r²SCAN+rVV10, with Bader's analysis of the density", "program": "our DFT code", "known_error": "In our tests on over 100 crystals, our DFT code's and VASP's mean charges of an element differed by 0.01 e in the median, and by about 0.3 e at most, in perchlorates, where our DFT code's match a calculation with all the electrons."}, "notes": ["Sites are numbered by element in the order of the structure's list, and are given only where an element's atoms differ by 0.05 e or more.", "A Bader charge is not an oxidation state: in a salt it's usually smaller, and in an alloy it also counts how the atoms share the space.", "Our own script averages the atoms' charges, and gives any maximum of the density on a bond between two like atoms of a non-metal or metalloid to those atoms.", "The remaining notes are on the crystal's structure and ground state.", "Without a U, the gap in r²SCAN+rVV10 of a compound with moments on an open d shell can be several times too narrow.", "r²SCAN+rVV10 can choose the wrong magnetic order, or give one to a crystal that really has none."], "structure": {"cell": {"a": 17.283, "b": 7.291, "c": 8.715, "beta": 104.72}, "sites": [["N", "8f", 0.1904, 0.1105, 0.4875], ["H", "8f", -0.004, 0.1605, 0.0933], ["H", "8f", 0.1181, 0.3235, 0.5365], ["H", "8f", 0.164, 0.0113, 0.5471], ["H", "8f", 0.1619, 0.1111, 0.3651], ["H", "8f", 0.1963, 0.4579, 0.3659], ["H", "8f", 0.2055, 0.2778, 0.688], ["H", "8f", 0.2215, 0.4311, 0.0528], ["Co", "4e", 0, 0.586, 0.25], ["C", "8f", 0.1815, 0.291, 0.5598], ["C", "8f", 0.2242, 0.4392, 0.4922], ["P", "8f", 0.0688, 0.2447, 0.0869], ["O", "8f", 0.0685, 0.2637, 0.9124], ["O", "8f", 0.073, 0.4279, 0.1735], ["O", "8f", 0.1364, 0.1176, 0.1709]], "relaxed_in": "r²SCAN+rVV10", "starting_structure": "a measured one from the Crystallography Open Database"}, "values": {"mean_charges_e": {"N": -1.17, "H": 0.11, "Co": 1.4, "C": 0.3, "P": 3.66, "O": -1.52}, "charges_of_unlike_sites_e": {"H1": -0.6, "H2": 0.09, "H3": 0.54, "H4": 0.53, "H5": 0.09, "H6": 0.06, "H7": 0.07}, "mean_basin_volumes_Å3": {"N": 11.0, "H": 5.8, "Co": 11.9, "C": 7.9, "P": 3.7, "O": 18.1}}, "ground_state": {"method": "r²SCAN+rVV10", "program": "our DFT code", "energy_above_hull_meV_per_atom": 126, "magnetic_order": "antiferromagnetic"}, "run_times": {"this_property": ["Our DFT code, r²SCAN+rVV10 single point with Bader charges (58 atoms, 75 k-points, spin-polarised): 2.2 min on 16 vCPUs (AMD EPYC)."]}}